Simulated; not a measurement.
{"step": "OCCHCO* → CHCO* + CO*", "face": "Co(0001)", "about": "Part of a network of reactions for the thermal atomic layer deposition of Co on itself. The slab was cut from the crystal at rev-vdW-DF2's lattice (a = 2.478, c = 4.003 Å), and is 6.0 Å thick, with its lowest 50% of atoms held. It's a magnet in rev-vdW-DF2, with up to 1.7 μB on an atom, and the learned potentials that proposed its structures take no spin. In rev-vdW-DF2's tests of this slab with Cl, CO and an adatom, a finer k-mesh than the energies' moved an energy of adsorption by up to 0.02 eV (1.2%), a wider cell (where the site was the same) by 0.01 eV (0.7%), and more held layers by 0.02 eV (0.9%), where the percentages are of those energies' mean size. r²SCAN+rVV10 makes the clean slab a stronger magnet than rev-vdW-DF2 does (1.80 μB an atom against 1.67), and can stand apart on it: counted from CH₄ and H₂, it puts a C atom 0.67 eV higher, against at most 0.13 on the pure metals without spin.", "method": "Plane-wave PAW DFT in our DFT code. rev-vdW-DF2 made the structures and vibrations, from starts that learned potentials proposed, and r²SCAN+rVV10, optB88-vdW and RPBE are single points on those structures. optB88-vdW is close kin to rev-vdW-DF2, so their agreement shows little, and RPBE has no dispersion, so it binds large fragments too weakly. A star marks what is adsorbed. Each fragment is alone in its cell on a clean face, where a film that grows is crowded and rough. Energies are electronic, with no zero-point energy unless they say so. The slab is Co64, with its lowest 32 atoms held, in a cell of 0.85 nm² by 22.5 Å, with a dipole correction. Its k-mesh is 2×2 shifted for structures and 3×3 shifted for energies, which are extrapolated from a Gaussian smearing of 0.2 eV. Each energy had a search for lower electronic states. rev-vdW-DF2's also tested for a magnet, and the other methods have spin only where it found one. Wavenumbers are with the slab held still, so by the reduced mass the stretch of a bond to one of its atoms is too low, by up to about half where that atom is much the lighter. Reactants and products are each at their lowest found, and apart, from runs that aren't among those timed here. Atoms count as bonded within 1.22 times the sum of their covalent radii plus 0.1 Å, and hollows of different stacking aren't told apart.", "search": "The learned potential PET-MAD began 18 scans and 40 guesses with the bonds half made, and refined the lowest, which it also tried at 24 other places. Another learned potential climbed from 32 copies of the lowest tops. DFT tried 4 of the lowest paths, and a lower one may exist. Moves between sites and conformers are taken to be faster than the step. One calculator jumped between all these structures, which is the likely cause of any warning on its trajectory's energy.", "known_errors": ["Against 15 barriers of small molecules on Ru, Rh, Ir and NiAl, derived from measurements (three are those of functionals that match molecular beams, one of them RPBE), the mean absolute error was 0.41 eV (46% of the mean size) in rev-vdW-DF2, 0.50 (55%) in r²SCAN+rVV10, 0.35 (39%) in optB88-vdW and 0.16 (18%) in RPBE. On average rev-vdW-DF2 put the 7 from the gas 0.56 eV (77%) too low, the 5 splittings on the surface 0.29 eV (31%) too low and the 3 recombinations 0.28 eV (22%) too high. In rev-vdW-DF2, 29 differences between them of over 0.2 eV (0.87 on average) were 58% off, and 86% had the right sign. So rev-vdW-DF2 missed our pass mark (0.2 eV and 25%, with differences under 50% off and 85% right in sign). RPBE met it. Trends between faces are barely tested. No measured case had a halogen, a precursor or a large ligand, or was on Mo or a silicide.", "A random 162 steps were searched again on PET-MAD alone, about three times as hard and from another seed. In rev-vdW-DF2 its top was over 0.1 eV lower (about 14% of a typical barrier) in 24, and that much higher in 11. Only 10 of the lower ones were converged saddles that lead to the products, and those were at most 0.5 eV lower.", "As a test of the program alone, VASP made r²SCAN+rVV10 single points on the same structures for 1099 steps of smaller fragments without spin. Its barriers differed from our DFT code's by a mean 0.004 eV (0.6% of their mean size), and by at most 0.03."], "outcome": "The top is a saddle that was converged on DFT's forces, with a negative curvature along its mode. DFT relaxations from its two sides gave the structures before and after it. Those could stop at 0.05 eV/Å, so either may be a shelf and no true minimum.", "top_above_the_reactants_eV": {"rev-vdW-DF2": 0.45, "r²SCAN+rVV10": 0.51, "optB88-vdW": 0.47, "RPBE": 0.27, "range": "0.24 eV, 56% of their mean size (0.06 eV without RPBE)"}, "reaction_energy_eV": {"rev-vdW-DF2": -0.78, "r²SCAN+rVV10": -0.72, "optB88-vdW": -0.73, "RPBE": -0.91, "range": "0.19 eV, 24% of their mean size (0.06 eV without RPBE)", "signs": "agree"}, "rates": {"about": "By transition-state theory, at kT/h over the highest in free energy of the top and the two sides, with no tunnelling, diffusion or count of equivalent paths. Where two fragments meet, a constant is per site, and is to be multiplied by both coverages. The adsorbate's atoms vibrate harmonically on a rigid slab, with imaginary modes and those under 50 cm⁻¹ raised to that, which understates the entropy of what is loosely bound.", "°C": [200, 300, 400], "forward": {"rev-vdW-DF2_zero_point_change_to_the_top_eV": -0.06, "rev-vdW-DF2_prefactor_over_the_top_at_300_°C_per_s": "2.7e+13", "log10_rate_constant_per_s": {"rev-vdW-DF2": [9.2, 10.0, 10.6], "r²SCAN+rVV10": [8.6, 9.5, 10.1], "optB88-vdW": [8.9, 9.8, 10.4], "RPBE": [11.1, 11.5, 11.9], "range": [2.5, 2.0, 1.8], "range_without_RPBE": [0.6, 0.5, 0.5]}}, "backward": {"rev-vdW-DF2_zero_point_change_to_the_top_eV": 0.04, "rev-vdW-DF2_prefactor_over_the_top_at_300_°C_per_s": "2.9e+12", "log10_rate_constant_per_s": {"rev-vdW-DF2": [-1.0, 1.3, 2.9], "r²SCAN+rVV10": [-0.9, 1.4, 3.0], "optB88-vdW": [-0.7, 1.5, 3.1], "RPBE": [-0.5, 1.7, 3.3], "range": [0.5, 0.4, 0.4], "range_without_RPBE": [0.3, 0.2, 0.2]}}}, "in_rev-vdW-DF2": {"apart": {"OCCHCO*": "O to 1 Co (×2); C to 3 Co (×2); C to 1 Co", "CHCO*": "C to 3 Co (×2); O to 1 Co", "CO*": "C to 3 Co"}, "along_the_path": {"before": {"eV_against_the_top_on_the_structures_mesh": -0.03, "parting_C2–C3_Å": 1.54, "bonded": "C to 1 Co; C to 2 Co; C to 3 Co; O to 1 Co"}, "top": {"eV_against_the_top_on_the_structures_mesh": 0.0, "parting_C2–C3_Å": 1.73, "bonded": "C to 1 Co; C to 2 Co; C to 3 Co; O to 1 Co"}, "after": {"eV_against_the_top_on_the_structures_mesh": -1.23, "parting_C2–C3_Å": 2.96, "bonded": "C to 3 Co (×3); O to 1 Co"}}, "at_the_top": {"bonds_to_the_slab_Å": {"C2–Co(s)": [1.76], "C3–Co(s)": [2.05, 2.06], "C5–Co(s)": [1.93, 2.05, 2.26], "O6–Co(s)": [2.04]}, "own_bonds_Å": {"O1–C2": 1.18, "C2–C3": 1.73, "C3–H4": 1.1, "C3–C5": 1.45, "C5–O6": 1.28}, "bader_charge_e": -0.96, "bader_charges_e": {"O1": -1.08, "C2": 0.83, "C3": -0.26, "H4": 0.09, "C5": 0.48, "O6": -1.02}, "work_function_eV": {"clean": 5.21, "with_it": 5.47}, "d_band_centre_of_the_bonded_atoms_when_clean_eV": -1.39, "moment_of_the_cell_μB": {"clean": 106.89, "with_it": 104.43}, "largest_move_of_a_slab_atom_Å": 0.18, "wavenumbers_cm-1": "292i 50 134 150 200 262 318 359 409 458 529 592 837 963 1078 1368 1811 3000", "structure_Å": "O1 0.00 0.00 2.86; C2 0.53 0.28 1.84; C3 2.22 0.63 1.71; H4 2.44 1.30 2.55; C5 2.98 -0.57 1.46; O6 4.00 -1.07 2.05; Co(s) 0.84 0.78 0.18; Co(s) 3.32 0.82 -0.02; Co(s) 4.60 -1.40 0.12; Co(s) 2.09 -1.44 0.00"}}, "run_times": ["a search for a fragment's poses with the learned potential PET-MAD (70 atoms): 620 s on 16 vCPUs (Intel Xeon).", "a search for a step's saddles with the learned potential PET-MAD (70 atoms): 1,290 s on 16 vCPUs (AMD EPYC).", "rev-vdW-DF2 search for a saddle and its ends in our DFT code, with the learned potential PET-MAD choosing the steps, 2 runs (70 atoms): 1,355 to 4,567 s each on 16 vCPUs (AMD EPYC, Intel Xeon).", "rev-vdW-DF2 relaxation of a slab in our DFT code (64 atoms): 82 s on 16 vCPUs (Intel Xeon).", "rev-vdW-DF2 single point on a slab in our DFT code, with a search for lower electronic states, 3 runs (64 to 70 atoms): 138 to 294 s each on 16 vCPUs (AMD EPYC, Intel Xeon).", "r²SCAN+rVV10 single point on a slab in our DFT code, with a search for lower electronic states, 2 runs (64 to 70 atoms): 241 to 675 s each on 16 vCPUs (AMD EPYC, Intel Xeon).", "optB88-vdW single point on a slab in our DFT code, with a search for lower electronic states, 2 runs (64 to 70 atoms): 277 to 290 s each on 16 vCPUs (AMD EPYC, Intel Xeon).", "RPBE single point on a slab in our DFT code, with a search for lower electronic states, 2 runs (64 to 70 atoms): 124 to 144 s each on 16 vCPUs (AMD EPYC).", "searches for saddles and their ends with a learned potential, and not DFT (70 atoms): 21 s on one shared H100.", "rev-vdW-DF2 force constants of an adsorbate by finite differences in our DFT code (70 atoms): 2,719 s on 16 vCPUs (Intel Xeon)."]}